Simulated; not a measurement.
{"material": "amorphous Ge₃₄Te₅₀Se₁₆", "family": "selector and phase-change alloys", "design": {"base": "Te", "second": "Se", "second_percent": 16, "third": "Ge", "third_percent": 34, "fourth": null, "fourth_percent": 0}, "nominal_atomic_percent": {"Ge": 34.0, "Se": 16.0, "Te": 50.0}, "method": "One cell of this glass, which learned potentials quenched from the melt and DFT then relaxed. One cell's values scatter about the glass's. The melts were cooled under a load, which was chosen to bring six trial glasses near their measured densities. So fast a quench leaves more disorder than a real glass has, and the composition may really crystallise or unmix. VASP then calculated the cells in r²SCAN+rVV10 at one k-point, without spin. A cell counts as relaxed if no force is over 0.15 eV/Å. A learned potential proposes how the ions follow a strain or a field, and directions in which it slides are pinned. That can leave one cell's modulus a fifth too high. The moduli are Voigt's averages, an upper bound. Neighbours are counted within 0.4 Å of the sum of their covalent radii but not across four-membered rings, and their means are over the atoms. The mean bond length averages each kind of bond's median. The formation energy is from the elements' crystals and molecules, whose runs had their own cutoff and k-meshes, with no correction. The electrons' responses are plain r²SCAN's. The spectrum is of independent electrons on a finer mesh, with the empty bands raised by HSE06's shift. Tauc's line is fitted where α is 100,000 to 400,000 per cm. The index is at 1550 nm, from that spectrum alone. The index leaves out the defects' absorption, below the Tauc gap or under 0.25 eV in r²SCAN. A nearly gapless cell's index can be a fifth from the others'.", "check_against_measurements": {"summary": "Against measurements on chalcogenide films and glasses, this method's mean error, and its root-mean-square error in a change, were: density 3% low and 4% (32 cases, and 1 with no value); Young's modulus 14% low and 20% (32 cases); index 7% high and 11% (18 cases); dielectric constant κ 4% high and 24% (8 cases, and 2 with no value); Tauc gap 22% low and 29% (27 cases). Over amorphous materials of all sorts, they were 1% high and 2% for 50 bond lengths, and 1% high and 13% for 53 coordination numbers. Between like materials the Tauc gap did no better than predicting no change. There were too few cases to judge dielectric constant κ. No formation energy or thermal conductivity was compared.", "properties": {"density": {"bar": "met", "least_change_taken_as_resolved": "10%"}, "Young's modulus": {"bar": "missed, with an error in a change of 20%, against a bar of 13% and 44% for predicting no change", "least_change_taken_as_resolved": "22%"}, "refractive index": {"bar": "missed, with an error in a change of 11%, against a bar of 3.5% and 22% for predicting no change", "least_change_taken_as_resolved": "13%"}, "mean bond length": {"bar": "missed, with an error in a change of 2.7% among films, against a bar of 2% and 22% for predicting no change", "least_change_taken_as_resolved": "4%"}, "mean coordination number": {"bar": "missed, with an error in a change of 13% (15% among films), against a bar of 10% and 69% for predicting no change", "least_change_taken_as_resolved": "17%"}}, "failed": {"Tauc gap, between like materials": "an error in a change of 29%, against a bar of 9% and 24% for predicting no change"}}, "atoms_in_the_cell": {"Ge": 34, "Se": 16, "Te": 50}, "density_g_per_cm3": 5.115, "youngs_modulus_gpa": 20.881, "mean_coordination": 2.68, "mean_bond_length_angstrom": 2.578, "formation_energy_ev_per_atom": -0.012, "static_dielectric_constant": 16.706, "refractive_index": 3.715, "tauc_gap_ev": 0.683, "bulk_modulus_gpa": 16.205, "shear_modulus_gpa": 8.123, "electronic_dielectric_constant": 11.708, "hse06_gap_between_levels_at_gamma_ev": 1.069, "failures": [], "structure_from_the_learned_potential": {"cubic_cell_side_angstrom": 14.866, "positions_angstrom": {"Ge": [[11.831, 7.942, 6.592], [12.503, 1.768, 9.068], [5.476, 8.42, 5.969], [8.437, 11.451, 10.832], [12.366, 4.591, 0.016], [8.624, 3.033, 1.361], [1.869, 7.107, 13.015], [0.95, 14.601, 10.733], [3.396, 4.436, 10.928], [8.368, 7.951, 0.018], [8.595, 5.947, 6.582], [5.156, 0.909, 13.87], [13.601, 0.863, 1.074], [9.103, 2.383, 7.711], [8.558, 12.379, 3.413], [7.655, 14.527, 9.699], [12.616, 4.512, 5.68], [13.722, 4.216, 2.149], [5.865, 0.738, 2.27], [5.299, 3.77, 1.909], [11.58, 8.916, 10.627], [14.859, 10.138, 12.239], [9.138, 3.966, 9.625], [0.4, 9.829, 14.722], [11.843, 12.854, 3.804], [5.993, 7.516, 2.202], [2.809, 8.586, 9.966], [1.864, 13.337, 14.396], [2.487, 10.671, 6.847], [1.501, 2.823, 8.12], [4.903, 10.062, 9.23], [0.083, 2.368, 14.519], [13.428, 10.938, 6.688], [13.328, 12.646, 1.772]], "Se": [[13.454, 10.325, 1.322], [8.694, 6.194, 8.927], [1.059, 3.639, 1.395], [9.834, 7.567, 5.341], [6.259, 2.545, 3.77], [9.094, 9.226, 10.904], [4.16, 11.966, 7.897], [12.651, 6.026, 7.657], [4.341, 13.536, 14.674], [3.342, 8.873, 12.431], [13.918, 3.976, 13.155], [3.127, 8.363, 6.622], [6.757, 4.211, 0.129], [3.957, 1.83, 1.211], [8.52, 12.546, 8.74], [10.796, 0.743, 7.722]], "Te": [[0.917, 3.753, 10.422], [5.846, 11.337, 11.456], [13.548, 9.016, 4.921], [8.479, 6.723, 2.331], [1.972, 9.205, 3.189], [6.961, 0.977, 7.564], [2.716, 10.516, 0.884], [12.281, 13.947, 14.648], [14.34, 5.896, 3.989], [1.905, 11.644, 4.526], [5.134, 2.573, 10.169], [5.932, 9.664, 3.728], [12.564, 2.108, 3.148], [3.962, 5.862, 2.648], [3.201, 0.364, 5.538], [2.529, 0.403, 8.362], [10.51, 2.887, 14.283], [4.17, 6.296, 9.343], [14.07, 2.362, 6.953], [0.051, 7.647, 11.172], [7.03, 9.272, 7.851], [0.509, 7.282, 0.379], [1.77, 0.97, 13.115], [4.986, 13.233, 2.914], [1.779, 12.042, 11.557], [3.016, 4.383, 6.733], [9.971, 14.595, 3.32], [9.434, 0.488, 11.436], [11.918, 7.075, 14.198], [7.4, 11.585, 1.161], [6.625, 12.735, 5.148], [9.593, 10.302, 0.061], [7.659, 0.548, 0.403], [5.831, 8.277, 14.581], [5.385, 14.086, 10.991], [9.356, 12.917, 12.77], [0.594, 14.182, 2.204], [9.396, 3.71, 5.543], [12.471, 11.067, 11.987], [3.259, 4.956, 13.439], [7.328, 3.642, 11.545], [11.3, 10.078, 8.079], [9.477, 6.459, 13.074], [10.417, 10.711, 4.11], [6.211, 5.923, 5.547], [2.069, 2.689, 4.682], [13.232, 13.403, 5.922], [0.435, 10.828, 8.449], [13.172, 14.518, 10.476], [11.534, 3.694, 10.597]]}}, "structure_relaxed_by_dft": {"cubic_cell_side_angstrom": 14.862, "positions_angstrom": {"Ge": [[11.995, 7.929, 6.721], [12.549, 1.77, 8.956], [5.459, 8.381, 5.934], [8.468, 11.391, 10.834], [12.364, 4.648, 0.066], [8.571, 3.006, 1.295], [1.808, 7.113, 12.987], [0.9, 14.562, 10.716], [3.358, 4.438, 10.914], [8.408, 7.945, 0.077], [8.694, 5.932, 6.483], [5.064, 0.964, 13.801], [13.541, 0.958, 1.134], [9.094, 2.351, 7.667], [8.517, 12.364, 3.4], [7.674, 14.492, 9.717], [12.653, 4.713, 5.833], [13.692, 4.303, 2.223], [5.811, 0.702, 2.194], [5.278, 3.76, 1.892], [11.593, 8.977, 10.738], [14.852, 10.207, 12.233], [9.149, 3.952, 9.545], [0.418, 9.877, 14.719], [11.797, 12.826, 3.822], [5.958, 7.505, 2.201], [2.701, 8.534, 9.928], [1.792, 13.423, 14.394], [2.506, 10.706, 6.838], [1.474, 2.837, 8.096], [4.854, 10.012, 9.229], [0.088, 2.404, 14.583], [13.413, 10.997, 6.776], [13.291, 12.667, 1.796]], "Se": [[13.479, 10.349, 1.366], [8.82, 6.197, 8.828], [1.039, 3.662, 1.502], [10.202, 7.337, 5.261], [6.306, 2.472, 3.707], [9.1, 9.162, 11.007], [4.169, 11.994, 7.925], [12.997, 6.145, 7.853], [4.277, 13.567, 14.651], [3.317, 8.835, 12.375], [13.947, 4.03, 13.217], [3.095, 8.375, 6.625], [6.695, 4.242, 0.093], [3.898, 1.852, 1.192], [8.516, 12.495, 8.748], [10.808, 0.736, 7.649]], "Te": [[0.85, 3.779, 10.39], [5.88, 11.275, 11.471], [13.594, 9.107, 4.999], [8.441, 6.671, 2.387], [2.029, 9.181, 3.181], [6.94, 0.935, 7.591], [2.774, 10.492, 0.892], [12.223, 14.023, 14.697], [14.422, 5.921, 4.085], [1.828, 11.618, 4.518], [5.064, 2.551, 10.136], [5.965, 9.665, 3.72], [12.479, 2.198, 3.194], [3.932, 5.835, 2.687], [3.305, 0.217, 5.608], [2.499, 0.407, 8.378], [10.558, 2.895, 14.269], [4.119, 6.266, 9.292], [14.109, 2.385, 6.809], [14.856, 7.688, 11.132], [6.989, 9.223, 7.827], [0.497, 7.314, 0.384], [1.733, 1.046, 13.1], [4.971, 13.179, 2.835], [1.792, 12.139, 11.565], [3.026, 4.286, 6.616], [9.917, 14.582, 3.363], [9.569, 0.401, 11.34], [11.923, 7.112, 14.155], [7.368, 11.614, 1.128], [6.554, 12.704, 5.106], [9.621, 10.306, 0.113], [7.605, 0.57, 0.282], [5.876, 8.221, 14.551], [5.412, 14.056, 11.034], [9.314, 12.896, 12.79], [0.532, 14.248, 2.242], [9.317, 3.629, 5.471], [12.454, 11.185, 12.028], [3.233, 4.977, 13.433], [7.325, 3.591, 11.443], [11.283, 10.056, 8.135], [9.458, 6.439, 13.109], [10.353, 10.676, 4.114], [6.276, 5.896, 5.51], [2.081, 2.482, 4.663], [13.202, 13.432, 5.93], [0.483, 10.926, 8.478], [13.139, 14.463, 10.4], [11.495, 3.573, 10.6]]}}, "run_times": ["melt and quench on a learned NEP in LAMMPS, and an anneal on PET-MAD-S 1.6, 6 runs (100 atoms): 1,113 to 1,324 s each on 4 vCPUs (AMD EPYC).", "r²SCAN+rVV10 relaxation in VASP, 6 runs (100 atoms): 529 to 1,721 s each on 16 vCPUs (AMD EPYC, Intel Xeon).", "r²SCAN response to a field in VASP, 3 runs (100 atoms): 1,596 to 4,402 s each on 16 vCPUs (AMD EPYC, Intel Xeon).", "r²SCAN+rVV10 force constants in VASP, 3 runs (100 atoms): 779 to 1,452 s each on 16 vCPUs (AMD EPYC, Intel Xeon).", "r²SCAN+rVV10 elastic constants in VASP, 6 runs (100 atoms): 804 to 1,622 s each on 16 vCPUs (AMD EPYC, Intel Xeon).", "HSE06 levels in VASP, 4 runs (100 atoms): 195 to 987 s each on 16 vCPUs (AMD EPYC).", "r²SCAN optical spectrum in VASP, 4 runs (100 atoms): 724 to 849 s each on 16 vCPUs (AMD EPYC).", "r²SCAN response to a field in VASP, with no result: 91 s on 16 vCPUs (Intel Xeon)."]}